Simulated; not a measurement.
{"series": "Permittivity and gap: rutile TiO₂ with 2 M for Ti in 8 formula units, with its cations in a quasi-random order, stress-free", "what_changes": "M", "about": "These values are gathered from the members' own records, and the series may have further members that aren't given here. A pair of members is compared in the methods that have both. The methods disagree on it if two put it in opposite orders, each by more than any stated margin, and it's otherwise too close to tell if one is within that margin. Signs are counted likewise. A percentage is null where the mean size is within the margin. Agreement between methods doesn't show that they're right.", "quantities": [{"quantity": "1000 over the mean static permittivity"}, {"quantity": "the permittivity between fields of ±1 MV/cm along the most polarisable axis", "methods_and_checks": ["DFT in VASP at 0 K, in small ordered cells, from structures that the learned potential PET-MAD proposed. Each functional has its own relaxations. Of the checks against measurements that bear on such cells, r²SCAN+rVV10 passed none and missed 1, as the members' records say. A doped cell is one arrangement in one shape of cell, either of which can decide the sign of a change."], "agreement": {"margin": 7.0, "all methods": {"on_each_pair's_order": {"agree": 18, "disagree": 0, "too_close_to_tell": 3}}}}, {"quantity": "the gap, in eV", "methods_and_checks": ["DFT in VASP at 0 K, in small ordered cells, from structures that the learned potential PET-MAD proposed. Each functional has its own relaxations, but for the hybrids and any G₀W₀, which are on the r²SCAN+rVV10 structures. Of the checks against measurements that bear on such cells, HSE06 passed 1 and missed none, as the members' records say. A doped cell is one arrangement in one shape of cell, either of which can decide the sign of a change."], "agreement": {"margin": 0.02, "all methods": {"on_each_pair's_order": {"agree": 18, "disagree": 1, "too_close_to_tell": 2}}}}]}